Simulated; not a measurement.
{"formula": "Ca2YRh9", "space_group": "R-3m", "property": "optical response and colour of a metal", "method": {"name": "r²SCAN", "program": "dft", "known_error": "In our tests on 21 metals, its reflectance near 633 nm missed the measured one by 4 percentage points in the median, but by 19 to 28 in copper, TiN and AuAl₂, and in an earlier test by 38 in VN."}, "notes": ["The spectrum is that of independent particles, without local fields or spin–orbit coupling. The free electrons' damping isn't calculated, but taken as 0.1 eV. The transitions between bands are smeared by 0.1 eV, and their lifetimes, which would smooth peaks and dips, are left out.", "A reflectance is a flat surface's at normal incidence, and the colour is that of its mirror reflection in daylight. They and ε are means over polarisations. The film is free-standing and has that mean ε, and the sunlight is AM1.5G. The sphere is far smaller than the wavelength, and a value for a range is a mean over photon energy.", "The lowest plasmon is taken as the first energy at which ε₁ rises through zero with an ε₂ under 2, or under 5 if that zero is sharp. The strongest peak of energy loss can lie far higher. Over 8 eV ε₁ often grazes zero, so the plasmon can be many eV wide, and another zero could have counted. Its energy hasn't been tested against measurement."], "values": {"unscreened_plasma_energy_of_free_electrons_eV": 3.53, "least_unscreened_plasma_energy_over_polarisations_eV": 2.53, "polarisation_of_plasmon_and_onset": "across c", "lowest_plasmon_eV": 9.88, "interband_onset_eV": null, "reflectance_percent": {"450 nm": 63, "550 nm": 66, "633 nm": 68, "650 nm": 68}, "permittivity_at_633_nm": {"ε1": -13, "ε2": 27}, "interband_ε2": {"0.5 eV": 132, "0.75 eV": 70, "1 eV": 56, "1.25 eV": 44, "1.5 eV": 36, "2 eV": 26, "3 eV": 13, "5 eV": 5.3}, "plasmonic_quality_−ε1/ε2_at_633_nm": 0.47, "colour_CIELAB": {"L*": 85, "a*": 0, "b*": 3, "C*": 3}, "sunlight_absorbed_by_an_opaque_piece_percent": 31, "daylight_through_a_10_nm_film_percent": 18, "width_of_hyperbolic_range_eV": 0.0, "absorption_of_a_small_sphere_in_water_um2_per_um3": {"400 to 700 nm": 13, "700 to 1350 nm": 3.4}, "mean_interband_ε2_from_800_to_2500_nm": 60}, "structure": {"cell": {"a": 5.232, "c": 26.052}, "sites": [["Ca", "6c", 0, 0, 0.1407], ["Y", "3a", 0, 0, 0], ["Rh", "3b", 0, 0, 0.5], ["Rh", "6c", 0, 0, 0.3324], ["Rh", "18h", 0.1654, 0.8346, 0.4145]], "relaxed_in": "r²SCAN", "starting_structure": "a calculated one from the Alexandria database"}, "ground_state": {"method": "r²SCAN", "program": "dft", "energy_above_hull_meV_per_atom": 36, "magnetic_order": "none"}, "notes_on_the_results": {"notes": ["The free electrons' plasma energy is 3.53 eV (3.9 across c and 2.5 along c). The plasmon is given for light polarised across c, where the crystal conducts best. With the transitions between bands, the lowest plasmon lies at 9.88 eV, where that polarisation's ε₁ rises through zero and ε₂, with the free electrons' part, is 0.82.", "For light polarised across c, the ε₂ of the transitions between bands is already over 1 at 0.3 eV, the lowest energy that is looked at, so no onset is given. A clear window, in which it stays under 1 just above the plasmon, is looked for only where the plasmon lies under 5 eV.", "At 633 nm, depending on the polarisation, it reflects 67% across c and 71% along c, a contrast of 4 points.", "The absorption of a small sphere of it in water has no strong, clear peak between 0.5 and 5 eV, but rises to 97 μm² per μm³ by 5 eV. The sphere's plasmon needs ε₁ near −3.5 and a small ε₂."]}, "run_times": {"this_property": ["r²SCAN single point with independent-particle optics (12 atoms, 338 k-points, 169-point k-mesh for the optics, 216 bands, k·p interpolation between the k-points): 3.8 min on 4 vCPUs (Intel Xeon)."]}}